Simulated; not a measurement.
{"formula": "Pr5Ru2O12", "space_group": "C2/m", "property": "altermagnetism and spin splitting", "method": {"name": "r²SCAN", "program": "our DFT code", "known_error": "Its classing of a given order agreed with a second analysis for all 137 antiferromagnets in our tests, so it is as sure as the calculated order and structure."}, "notes": ["The class leaves out the moments of the 4f electrons that are held in the core, and so holds only while those have no order of their own.", "The remaining notes are on the crystal's structure and ground state.", "Pr is calculated as trivalent, with its 4f electrons held in the core, so their moment and levels are left out. Its PAW file is pslibrary's, regenerated with an added f projector that was set by agreement with VASP.", "Pr's filled 4f level can really lie above the anions' bands, and narrow the gap greatly.", "r²SCAN can choose the wrong magnetic order, or give one to a crystal that really has none."], "caution": "The crystal's structure or ground state is in some doubt; see the notes after the results.", "values": {"is_altermagnet_without_4f_moments": false, "largest_spin_moment_within_a_sphere_without_4f_moments_μB": 1.34}, "structure": {"cell": {"a": 12.854, "b": 5.998, "c": 7.697, "beta": 107.4}, "sites": [["Pr", "2a", 0, 0, 0], ["Pr", "4i", 0.3068, 0, 0.1434], ["Pr", "4i", 0.3087, 0, 0.6664], ["Ru", "4h", 0, 0.2353, 0.5], ["O", "4i", 0.0009, 0, 0.6824], ["O", "4i", 0.5, 0, 0.3328], ["O", "8j", 0.1547, 0.2506, 0.0778], ["O", "8j", 0.1576, 0.2543, 0.5775]], "relaxed_in": "r²SCAN", "starting_structure": "a calculated one from the Materials Project"}, "ground_state": {"method": "r²SCAN", "program": "our DFT code", "energy_above_hull_meV_per_atom": 0, "magnetic_order_without_4f_moments": "antiferromagnetic"}, "notes_on_the_results": {"notes": ["In the calculated order, spins are parallel out to 2.82 Å, and opposed in all of the Ru–Ru pairs at 3.18 Å. The real crystal's pattern can be another.", "It isn't an altermagnet, since a translation takes one spin's atoms to the other's, which makes the two spins' bands the same at every k-point. None of the orders that were searched is one.", "The remaining notes are on the crystal's structure and ground state.", "Without a U, the gap in r²SCAN of a compound with moments on an open d shell can be several times too narrow.", "The ground state leaves out spin–orbit coupling, which is strong on Ru, and can change or remove the moments, and with them the order and any gap."]}}